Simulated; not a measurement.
{"formula": "LaMg2Ga6", "space_group": "Immm", "property": "relaxed structure and formation energy", "method": {"name": "r²SCAN", "program": "dft", "known_error": "On alloys and other crystals with few anions or none in our tests, it missed measured formation enthalpies by 0.05 eV per atom and volumes by 1.5% on average. Its competing phases and elements may have used any of our builds. Put on one zero, their energies agreed within 0.13 meV per atom in nine of ten, but about one magnetic run in fifty ended in another state."}, "notes": ["A learned potential took the relaxation's first steps, and DFT finished it. No distortion of lower symmetry was looked for, except any that an order of spins or orbitals brings, so the crystal may be unstable against one.", "The hull is built from a list of measured and predicted phases of these elements, in the same method. Most of those were relaxed by a learned potential and then loosely by DFT, which in a few left the potential's cell as it was.", "The states at the Fermi level are averaged over about 0.1 eV.", "A label such as Ga1 counts that element's sites, in the structure's order.", "The formation energy is relative to double hcp La, hcp Mg and α-Ga.", "Our list of phases has no other structure of this formula, so none was compared."], "structure": {"cell": {"a": 4.219, "b": 7.225, "c": 12.103}, "sites": [["La", "2a", 0, 0, 0], ["Mg", "4j", 0.5, 0, 0.3828], ["Ga", "4h", 0, 0.1742, 0.5], ["Ga", "8l", 0, 0.3087, 0.3071]], "relaxed_in": "r²SCAN", "before_relaxation": {"source": "a calculated one from the Alexandria database", "space_group": "Immm", "cell": {"a": 4.224, "b": 7.255, "c": 12.365}, "sites": [["La", "2a", 0, 0, 0], ["Mg", "4j", 0.5, 0, 0.3833], ["Ga", "4h", 0, 0.1761, 0.5], ["Ga", "8l", 0, 0.3093, 0.3069]]}}, "values": {"formation_energy_eV_per_atom": -0.344, "energy_above_hull_meV_per_atom": 47, "cohesive_energy_eV_per_atom": 3.05, "band_gap_eV": 0.0, "states_at_fermi_level_per_eV_per_atom": 0.31, "unenhanced_sommerfeld_coefficient_mJ_per_K2_per_mol_of_atoms": 0.74, "density_g_per_cm3": 5.45, "volume_Å3_per_atom": 20.5, "magnetic_order": "none", "dimensions_of_bonding": 3, "is_polar": false, "nearest_neighbours_Å": {"Ga–Ga": 2.52, "Mg–Ga": 2.68, "La–Ga": 3.16}, "neighbours": {"La": "12 Ga (4 at 3.16 and 8 at 3.44 Å)", "Mg": "10 Ga (2 at 2.68, 4 at 2.84 and 4 at 3.20 Å) and 1 Mg at 2.84 Å", "Ga1": "3 Ga (1 at 2.52 and 2 at 2.53 Å), 4 Mg at 2.84 Å and 2 La at 3.16 Å", "Ga2": "4 Ga (1 at 2.53, 2 at 2.66 and 1 at 2.76 Å), 3 Mg (1 at 2.68 and 2 at 3.20 Å) and 2 La at 3.44 Å"}, "shortest_distances_of_other_pairs_Å": {"La–Mg": 3.88}, "lowest_mixture_of_other_formulas": [{"formula": "LaGa3", "space_group": "C2/m", "share_of_atoms": 0.444, "formation_energy_eV_per_atom": -0.682, "structure_is_by_analogy": true}, {"formula": "MgGa2", "space_group": "P6_3/mmc", "share_of_atoms": 0.333, "formation_energy_eV_per_atom": -0.149, "structure_is_from": "the Materials Project"}, {"formula": "MgGa", "space_group": "Cmcm", "share_of_atoms": 0.222, "formation_energy_eV_per_atom": -0.173, "structure_is_by_analogy": true}], "energy_above_that_mixture_meV_per_atom": 47}, "notes_on_the_results": {"notes": ["No moments survive from a start with parallel spins."]}, "run_times": {"relaxation_and_ground_state": ["The learned potential PET-MAD, first guess at the structure, which DFT may not use (9 atoms): 11 s on 4 vCPUs (AMD EPYC).", "r²SCAN single point, 4 runs (9 atoms): from 10 s (192 k-points, light settings) to 19 s (480 k-points) on 4 vCPUs (AMD EPYC), summing to 51 s.", "r²SCAN relaxation (9 atoms, 243 k-points, 6 steps): 10 s on 16 vCPUs (AMD EPYC).", "r²SCAN single point with band energies (9 atoms, 240 k-points, bands at 192 k-points): 9 s on 16 vCPUs (AMD EPYC).", "Together these used 9.2 vCPU-minutes."]}}